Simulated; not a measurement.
{"series": "CH_Se in monolayer WSe₂", "what_changes": "the biaxial strain", "about": "These values are gathered from the members' own records, and the series may have further members that aren't given here. A pair of members is compared in the methods that have both. The methods disagree on it if two put it in opposite orders, each by more than any stated margin, and it's otherwise too close to tell if one is within that margin. Signs are counted likewise. A percentage is null where the mean size is within the margin. Agreement between methods doesn't show that they're right.", "quantities": [{"quantity": "the neutral defect's formation energy, with every element from its own phase, in eV", "methods_and_checks": ["Plane-wave DFT, of single defects or pairs in free-standing monolayers, in cells of 72 to 252 sites at Γ, with no spin–orbit coupling. Each charge's lowest shape and spin was searched for, and charged cells are corrected to a lone defect. HSE06, r²SCAN+rVV10 and rev-vdW-DF2 are relaxed on their own lattices. The screened hybrid, whose exact exchange follows the sheet's screening, is a single point on HSE06's structure. X_Y is X on a site of Y, v a vacancy, ad an adatom and i an interstitial. The levels missed their lab check, by about 15% of the gap against 12 that were measured on substrates, and ordered those no better than chance. HSE06's type of doping was right in 24 of 26 cases. No formation energy was checked against a measurement."], "members": [{"member": "-2%", "note": "The defect overlaps its images, so this value depends on the cell's size. In r²SCAN+rVV10 it moves by +0.15 eV from Γ to the zone's boundary. In r²SCAN+rVV10 and rev-vdW-DF2 a carrier spreads over the cell, unlike in HSE06.", "HSE06": 2.05, "r²SCAN+rVV10": 1.82, "rev-vdW-DF2": 1.72}, {"member": "0%", "note": "A carrier spreads over the cell, so this value depends on the cell's size. In r²SCAN+rVV10 it moves by +0.15 eV from Γ to the zone's boundary.", "HSE06": 2.27, "r²SCAN+rVV10": 2.05, "rev-vdW-DF2": 1.93}, {"member": "+2%", "note": "A carrier spreads over the cell, so this value depends on the cell's size. In r²SCAN+rVV10 it moves by +0.09 eV from Γ to the zone's boundary.", "HSE06": 2.49, "r²SCAN+rVV10": 2.28, "rev-vdW-DF2": 2.15}, {"member": "+4%", "note": "In r²SCAN+rVV10 and rev-vdW-DF2 a carrier spreads over the cell, unlike in HSE06.", "HSE06": 2.62, "r²SCAN+rVV10": 2.36, "rev-vdW-DF2": 2.27}], "agreement": {"margin": 0.1, "all methods": {"on_each_member's_sign": {"agree": 4, "disagree": 0}, "on_each_pair's_order": {"agree": 5, "disagree": 0, "too_close_to_tell": 1}}, "r²SCAN+rVV10 against HSE06": {"on_each_member's_sign": {"agree": 4, "disagree": 0}, "on_each_pair's_order": {"agree": 5, "disagree": 0, "too_close_to_tell": 1}, "mean_difference": -0.23, "mean_absolute_difference_as_percent_of_the_mean_size": 9.8, "mean_absolute_difference_in_changes_between_members_as_percent_of_their_mean_size": 8.3}, "rev-vdW-DF2 against HSE06": {"on_each_member's_sign": {"agree": 4, "disagree": 0}, "on_each_pair's_order": {"agree": 6, "disagree": 0}, "mean_difference": -0.34, "mean_absolute_difference_as_percent_of_the_mean_size": 14.4, "mean_absolute_difference_in_changes_between_members_as_percent_of_their_mean_size": 3.1}}}, {"quantity": "the (0/-1) level, in eV above the middle of each method's own gap", "methods_and_checks": ["Plane-wave DFT, of single defects or pairs in free-standing monolayers, in cells of 72 to 252 sites at Γ, with no spin–orbit coupling. Each charge's lowest shape and spin was searched for, and charged cells are corrected to a lone defect. HSE06, r²SCAN+rVV10 and rev-vdW-DF2 are relaxed on their own lattices. The screened hybrid, whose exact exchange follows the sheet's screening, is a single point on HSE06's structure. X_Y is X on a site of Y, v a vacancy, ad an adatom and i an interstitial. The levels missed their lab check, by about 15% of the gap against 12 that were measured on substrates, and ordered those no better than chance. HSE06's type of doping was right in 24 of 26 cases. No formation energy was checked against a measurement."], "members": [{"member": "-2%", "note": "HSE06's gap is 2.15 eV. The defect overlaps its images, so this value depends on the cell's size. In r²SCAN+rVV10 it moves by -0.15 eV from Γ to the zone's boundary. In r²SCAN+rVV10, rev-vdW-DF2 and r²SCAN+rVV10 with spin–orbit coupling a carrier spreads over the cell, unlike in HSE06.", "HSE06": -0.57, "screened hybrid": -0.53, "r²SCAN+rVV10": -0.44, "rev-vdW-DF2": -0.35}, {"member": "0%", "note": "HSE06's gap is 2.08 eV. A carrier spreads over the cell, so this is a shallow, band-like level whose depth is mostly set by the cell's size, above all in the screened hybrid. In r²SCAN+rVV10 it moves by -0.16 eV from Γ to the zone's boundary.", "HSE06": -0.55, "screened hybrid": -0.5, "r²SCAN+rVV10": -0.42, "rev-vdW-DF2": -0.38}, {"member": "+2%", "note": "HSE06's gap is 1.79 eV. A carrier spreads over the cell, so this is a shallow, band-like level whose depth is mostly set by the cell's size, above all in the screened hybrid. In r²SCAN+rVV10 it moves by -0.09 eV from Γ to the zone's boundary.", "HSE06": -0.42, "screened hybrid": -0.37, "r²SCAN+rVV10": -0.3, "rev-vdW-DF2": -0.27}, {"member": "+4%", "note": "HSE06's gap is 1.49 eV. In r²SCAN+rVV10, rev-vdW-DF2 and r²SCAN+rVV10 with spin–orbit coupling a carrier spreads over the cell, unlike in HSE06.", "HSE06": -0.26, "screened hybrid": -0.22, "r²SCAN+rVV10": -0.13, "rev-vdW-DF2": -0.13}], "agreement": {"margin": 0.1, "all methods": {"on_each_member's_sign": {"agree": 4, "disagree": 0}, "on_each_pair's_order": {"agree": 4, "disagree": 0, "too_close_to_tell": 2}}, "screened hybrid against HSE06": {"on_each_member's_sign": {"agree": 4, "disagree": 0}, "on_each_pair's_order": {"agree": 5, "disagree": 0, "too_close_to_tell": 1}, "mean_difference": 0.045, "mean_absolute_difference_as_percent_of_the_mean_size": 10.0, "mean_absolute_difference_in_changes_between_members_as_percent_of_their_mean_size": 3.8}, "r²SCAN+rVV10 against HSE06": {"on_each_member's_sign": {"agree": 4, "disagree": 0}, "on_each_pair's_order": {"agree": 5, "disagree": 0, "too_close_to_tell": 1}, "mean_difference": 0.128, "mean_absolute_difference_as_percent_of_the_mean_size": 28.3, "mean_absolute_difference_in_changes_between_members_as_percent_of_their_mean_size": 2.8}, "rev-vdW-DF2 against HSE06": {"on_each_member's_sign": {"agree": 4, "disagree": 0}, "on_each_pair's_order": {"agree": 4, "disagree": 0, "too_close_to_tell": 2}, "mean_difference": 0.167, "mean_absolute_difference_as_percent_of_the_mean_size": 37.2, "mean_absolute_difference_in_changes_between_members_as_percent_of_their_mean_size": 27.4}}}]}